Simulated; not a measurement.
{"formula": "Pb3MgBr8", "space_group": "R-3m", "property": "band gap", "method": {"name": "HSE06, without phonons or spin–orbit coupling, but for the values that name the coupling", "program": "dft", "known_error": "In our tests on ten halides of Tl or Pb, HSE06 without spin–orbit coupling missed the measured gap by 0.3 eV on average, either way."}, "notes": ["The change that spin–orbit coupling makes to the gap is from HSE06 made self-consistent with it.", "In our tests on five halides of Tl or Pb, HSE06's gap with the coupling was 0.4 to 1.0 eV narrower than the measured one.", "Coordinates of k are in the reciprocal axes of the conventional cell."], "values": {"band_gap_eV": 3.67, "gap_type": "indirect, but nearly direct", "valence_top_at": "zone-boundary point k = (0, 0.5, 1)", "conduction_bottom_at": "zone-boundary point k = (0, 0, 1.5)", "least_direct_gap_eV": 3.7, "least_direct_gap_at": "zone-boundary point k = (0, 0, 1.5)", "band_gap_with_spin_orbit_eV": 3.18, "gap_type_with_spin_orbit": "direct, or nearly so", "least_direct_gap_with_spin_orbit_eV": 3.18}, "structure": {"cell": {"a": 8.564, "c": 18.965}, "sites": [["Pb", "9d", 0.5, 0, 0.5], ["Mg", "3b", 0, 0, 0.5], ["Br", "6c", 0, 0, 0.2567], ["Br", "18h", 0.1498, 0.8502, 0.5828]], "relaxed_in": "r²SCAN+rVV10", "starting_structure": "a calculated one from the Alexandria database"}, "ground_state": {"method": "r²SCAN+rVV10", "program": "dft", "energy_above_hull_meV_per_atom": 48, "band_gap_eV": 3.18, "band_gap_with_spin_orbit_eV": 2.69, "magnetic_order": "none"}, "run_times": {"this_property": ["HSE06 single point with band energies, 2 runs (12 atoms): 8 s (2×2×2 k-mesh, bands at 1 k-point) and 20 s (16 k-points, bands at 4 k-points) on 16 vCPUs (AMD EPYC).", "HSE06+SOC single point with band energies (12 atoms, 2×2×2 k-mesh, bands at 1 k-point): 33 s on 16 vCPUs (AMD EPYC).", "Together these used 16 vCPU-minutes."]}}